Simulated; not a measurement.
{"formula": "Ni0.25Fe0.75CO3", "space_group": "R-3c", "property": "random alloy", "of": {"alloy": "Ni1-xFexCO3", "x": 0.75}, "method": {"name": "r²SCAN+U (U = 2.5 eV on Fe and 2.4 eV on Ni) on a special quasirandom cell of 80 atoms, at 0 K and without the entropy of mixing; the gap is HSE06's without spin–orbit coupling, from that cell's highest filled level to its lowest empty one", "program": "The DFT code, and icet 4.0 for the arrangement", "known_error": "In our tests on 44 magnetic insulators of 3d metals, HSE06 missed the measured gap, mostly an edge of absorption, by 0.7 eV on average, and was usually too wide."}, "notes": ["The gap is that of one small arrangement, whose outermost levels may lie on a few atoms, so it can differ in a larger cell.", "In our tests two codes' mixing energies differed by up to 1.3 meV per atom, which here would be 0.03 eV in the interaction parameter.", "r²SCAN+U can choose the wrong magnetic order for an end member, or give one to a crystal that really has none.", "The cell holds only 4 Ni atoms, so it is a rough stand-in for a random alloy.", "The distances are means over each shared site's 6 nearest atoms."], "caution": "Some of these results are doubtful; see the notes after them.", "structure": {"cell": {"a": 4.675, "c": 15.202}, "sites": [[{"Ni": 0.25, "Fe": 0.75}, "6b", 0, 0, 0], ["C", "6a", 0, 0, 0.25], ["O", "18e", 0.2749, 0, 0.25]], "relaxed_in": "r²SCAN+U", "starting_structure": "one between the relaxed NiCO3 and FeCO3, both begun in the structure of NiCO3, which is a measured one from the Crystallography Open Database"}, "values": {"band_gap_eV": 3.44, "mixing_energy_meV_per_atom": 1.6, "interaction_parameter_eV_per_shared_site": 0.043, "formation_energy_eV_per_atom": -1.582, "net_spin_moment_μB_per_atom": 0.0, "mean_sizes_of_spin_moments_in_atomic_spheres_μB": {"Fe": 3.49, "Ni": 1.73}, "density_g_per_cm3": 4.04, "volume_Å3_per_atom": 9.59, "volume_above_vegards_law_percent": 0.0, "mean_nearest_neighbour_distances_Å": {"Ni–O": 2.09, "Fe–O": 2.14}}, "ground_state": {"method": "r²SCAN+U", "program": "dft", "energy_above_hull_meV_per_atom": 2}, "notes_on_the_results": {"notes": ["Those differ slightly, which adds to the error of any difference between the runs, and can by itself fail a check.", "The cell's spins were started in the antiferromagnetic order that was found for FeCO3, with its ions' orbitals filled as in the end members. No other start was tried, so a lower state may exist, and a real alloy's spins may be disordered. The mixing energy is taken from each end member's own lowest state, which for NiCO3 is antiferromagnetic.", "The structure is the supercell's average, in NiCO3's symmetry, and the atoms lie up to 0.08 Å from its sites. A learned potential took the relaxation's first steps, and DFT finished it.", "The formation energy is relative to Fe's fitted energy, Ni's fitted energy, graphite and O₂'s fitted energy."]}, "run_times": {"this_property": ["r²SCAN+U single point, 11 runs: from 6 s (10 atoms, 100 k-points, light settings) to 21 s (10 atoms, 448 k-points, spin-polarised) on 4 vCPUs (AMD EPYC), summing to 2.0 min.", "r²SCAN+U relaxation (10 atoms, 100 k-points, spin-polarised, 6 steps): 12 s on 4 vCPUs (AMD EPYC).", "r²SCAN+U single point with band energies, 2 runs (10 atoms, 448 k-points, spin-polarised): 8 s (bands at 67 k-points) and 11 s (bands at 140 k-points) on 16 vCPUs (AMD EPYC).", "The learned potential PET-OMat, first guess at the structure, which DFT may not use (10 atoms): 14 s on 4 vCPUs (Intel Xeon).", "r²SCAN+U single point, 2 runs (10 atoms, 108 k-points, spin-polarised): 9 to 79 s each on 4 vCPUs.", "r²SCAN+U search for the lowest filling of the orbitals, 3 runs (10 atoms, spin-polarised, light settings): from 10 s (3×3×3 k-mesh) to 1.8 min (30 k-points) on 4 vCPUs (AMD EPYC), summing to 3.2 min.", "r²SCAN+U single point, 18 runs: from 4 s (10 atoms, 96 k-points, light settings) to 65 s (20 atoms, 50 k-points, spin-polarised, light settings) on 4 vCPUs, summing to 6.4 min.", "r²SCAN+U single point, 3 runs (48 k-points, spin-polarised): from 6 s (20 atoms, light settings) to 9.4 min (80 atoms) on 16 vCPUs, summing to 9.7 min.", "r²SCAN+U relaxation (10 atoms, 108 k-points, spin-polarised, 8 steps): 72 s on 4 vCPUs (Intel Xeon).", "r²SCAN+U relaxation, 5 runs (spin-polarised): from 9 s (10 atoms, 96 k-points, 6 steps) to 14 min (80 atoms, 18 k-points, 6 steps) on 16 vCPUs, summing to 15 min.", "r²SCAN+U single point with band energies, 5 runs (spin-polarised): from 10 s (10 atoms, 384 k-points, bands at 78 k-points) to 22 min (80 atoms, 48 k-points, bands at 67 k-points) on 16 vCPUs, summing to 40 min.", "The learned potential PET-OMat, relaxations of the shaken end members, with the choice of their supercell (80 atoms): 24 s on 4 vCPUs (AMD EPYC).", "icet and the learned potential PET-OMat, search for a special quasirandom structure, and its relaxation to start DFT from (80 atoms): 22 s on 4 vCPUs (AMD EPYC).", "HSE06 single point with band energies (80 atoms, 8 k-points, bands at 2 k-points, spin-polarised): 26 min on 32 vCPUs (Intel Xeon).", "Together these used 32 vCPU-hours.", "Its runs, timed or not, include those on its pure end members."]}}